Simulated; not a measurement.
{"formula": "NbFeGe", "space_group": "Amm2", "property": "surface energy and work function", "of": {"face": "(0 1 0)", "terminations": ["half a plane of Fe, with Ge at 0.41 Å beneath it as cut", "half a plane of Fe, with NbFeGe at 1.46 Å beneath it as cut"]}, "method": {"name": "r²SCAN on a slab", "program": "dft", "known_error": "In our r²SCAN tests on four faces of Fe and Ni, work functions were 0.25 to 1.0 eV too low, and Fe's mean surface energy matched measurement; other magnets' are untested."}, "notes": ["The slab was started in the crystal's magnetic order, and no other was tried at the face.", "The surface stress is rough: in our test on one face of a metal, it went from 0.8 to 1.9 N/m with the mesh and the thickness.", "The moments are sizes, for each element's outermost atoms, however deep those lie. Each is within a sphere whose radius is about 0.4 of its atom's shortest bond, so a change in that bond at the face changes the value by that alone.", "The cut leaves half of one plane on each side, and a face that ends in a whole plane can have very different values.", "The cut breaks 21.4 Nb–Fe (2.82 to 2.97 Å), 12.9 Fe–Ge (2.43 to 2.50 Å), 12.9 Nb–Ge (2.64 to 2.68 Å), 8.6 Nb–Nb (3.42 to 3.43 Å) and 4.3 Fe–Fe (2.85 to 2.92 Å) bonds per nm², for the two new faces together.", "The slab's two sides differ, so its energy and stress are their means, and any pair of numbers is in the order of the terminations.", "The slab is bare and stoichiometric. A learned potential (PET-OMat) chose its cut and starting positions, from which r²SCAN relaxed it, with its middle held. A reconstruction may have been missed, and no other thickness was tried.", "The remaining notes are on the crystal's structure and ground state.", "r²SCAN puts the magnetic metals Cr, Fe and Co too low in energy beside many of their compounds, so one that has been made can seem unstable, most of all where that element is among its competing phases.", "r²SCAN can give a metal moments that are too large, or that the real one lacks, and can choose the wrong order."], "caution": "Some of these results are doubtful; see the notes after them.", "structure": {"cell": {"a": 3.553, "b": 11.305, "c": 6.566}, "sites": [["Nb", "2a", 0, 0, 0], ["Nb", "4d", 0, 0.204, 0.3844], ["Fe", "2b", 0.5, 0, 0.3408], ["Fe", "4e", 0.5, 0.129, 0.714], ["Ge", "2a", 0, 0, 0.5929], ["Ge", "4e", 0.5, 0.1654, 0.0888]], "relaxed_in": "r²SCAN", "starting_structure": "a calculated one from the Materials Project", "slab": {"atoms": 72, "thickness_A": 11.3, "surface_cell": {"a": 6.57, "b": 14.21, "gamma": 90.0}}}, "values": {"mean_surface_energy_J_per_m2": 2.24, "work_function_eV": [4.22, 4.4], "mean_tensile_surface_stress_averaged_over_directions_N_per_m": 1.7, "outer_atoms_move_out_from_slab_middle_A": [{"Fe": -0.05}, {"Fe": -0.62}], "moment_within_spheres_of_topmost_atoms_μB": [{"Fe": 2.95}, {"Fe": 2.84}], "their_moment_within_spheres_in_the_crystal_μB": [{"Fe": 2.47}, {"Fe": 2.47}]}, "ground_state": {"method": "r²SCAN", "program": "dft", "energy_above_hull_meV_per_atom": 19, "magnetic_order": "antiferromagnetic"}, "notes_on_the_results": {"notes": ["Relaxing forms new Fe–Fe bonds of 2.47 Å in place of severed ones.", "It moves Ge atoms by up to 2.0 Å, so the values are of a face that has rearranged, and may no longer end as it was cut.", "Another cut of this face gives 2.24 J/m², as the mean of its two sides.", "The remaining notes are on the crystal's structure and ground state.", "The crystal's structure is within 0.1 Å of space group P-62m.", "The crystal's relaxation began in space group Ima2 with 18 atoms in the primitive cell, and ended within 0.03 Å of the higher symmetry of space group Amm2.", "The crystal lies 19 meV per atom above another structure of this formula, one from our own calculations in space group P4/nmm."]}, "run_times": {"this_property": ["The learned potential PET-OMat, first guess at the structure, which DFT may not use (36 atoms): 11 s on 4 vCPUs (Intel Xeon).", "The learned potential PET-OMat, screening and relaxations of candidate slabs, 3 runs (at most 96 atoms): from 2.0 min (1 face) to 3.4 min (5 faces) on 16 vCPUs (AMD EPYC), summing to 8.1 min.", "r²SCAN relaxation in a fixed cell, 3 runs (spin-polarised, cell with vacuum): from 2.4 min (36 atoms, 36 k-points, 5 steps) to 6.7 min (72 atoms, 18 k-points, 7 steps) on 16 vCPUs (AMD EPYC), summing to 16 min.", "r²SCAN relaxation in a fixed cell, 4 runs (72 atoms, 18 k-points, spin-polarised, cell with vacuum): from 10 s (6 steps) to 31 s (12 steps) on one H100 GPU, summing to 80 s.", "r²SCAN single point, 7 runs (spin-polarised): from 10 s (72 atoms, 40 k-points, cell with vacuum) to 20 s (72 atoms, 45 k-points, cell with vacuum) on one H100 GPU, summing to 1.7 min.", "r²SCAN single point, 4 runs (spin-polarised): from 2.8 min (36 atoms, 72 k-points, cell with vacuum) to 4.7 min (72 atoms, 216 k-points) on 16 vCPUs (AMD EPYC), summing to 15 min.", "Together these used 10 vCPU-hours and 3.0 min of an H100.", "These runs were for 7 cuts of its faces together."]}}